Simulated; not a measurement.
{"formula": "Ni7(TeO3)6Cl2", "space_group": "R-3", "property": "electronic permittivity and Born charges", "method": {"name": "HSE06 perturbation theory, with the ions held, on the structure from r²SCAN+U (U = 2.4 eV on Ni), in its magnetic order", "program": "dft", "known_error": "In our tests of HSE06 on 15 magnetic insulators, beside four in which it gave no value or didn't finish, the electronic permittivity was typically 6% from the measured one, and no crystal's mean error was much over 10%, except in two compounds of Eu, whose values were 20 and 51% too high."}, "notes": ["The indices and the reflectance, at normal incidence, hold well below the gap and above the vibrations, and the polarisability is by Clausius and Mossotti's relation. A single permittivity is a mean over directions, and the single index and the reflectance follow from the mean electronic permittivity. The principal indices are listed lowest first, and the birefringence is their spread.", "Tensors have x along a and y in the plane of a and b, and a Born tensor is that of the atom at its site's listed position, with a row for each direction of the field. An element's sites are numbered in the structure's order.", "The structure's stability wasn't tested in HSE06.", "The values leave out spin–orbit coupling.", "The remaining notes are on the crystal's structure and ground state.", "In our tests on oxides of divalent Mn or Ni, the gap in r²SCAN with a U was mostly too narrow, by up to 1.8 eV.", "r²SCAN+U can choose the wrong magnetic order, or give one to a crystal that really has none."], "structure": {"cell": {"a": 11.199, "c": 13.491}, "sites": [["Ni", "3a", 0, 0, 0], ["Ni", "18f", 0.0572, 0.1919, 0.8238], ["Te", "18f", 0.0256, 0.5651, 0.269], ["Cl", "6c", 0, 0, 0.2932], ["O", "18f", 0.0094, 0.5693, 0.408], ["O", "18f", 0.0198, 0.6139, 0.9139], ["O", "18f", 0.0488, 0.164, 0.0955]], "relaxed_in": "r²SCAN+U (U = 2.4 eV on Ni)", "starting_structure": "a measured one from the Crystallography Open Database"}, "values": {"electronic_permittivity": 3.85, "refractive_index": 1.96, "principal_refractive_indices": [1.946, 1.946, 1.998], "birefringence": 0.052, "reflectance_below_the_gap": 0.106, "electronic_polarisability_Å3_per_formula_unit": 56.8, "electronic_permittivity_tensor": [[3.79, 0, 0], [0, 3.79, 0], [0, 0, 3.99]], "born_charges_e": [{"site": "Ni1", "mean": 2.15, "tensor": [[2.35, 0.03, 0], [-0.03, 2.35, 0], [0, 0, 1.76]]}, {"site": "Ni2", "mean": 2.19, "tensor": [[2.03, -0.01, -0.08], [-0.19, 2.22, -0.31], [-0.12, -0.18, 2.33]]}, {"site": "Te", "mean": 3.29, "tensor": [[2.67, 0.09, 0.56], [0.23, 3.61, 0.01], [0.7, -0.23, 3.58]]}, {"site": "Cl", "mean": -1.33, "tensor": [[-1.36, 0.03, 0], [-0.03, -1.36, 0], [0, 0, -1.26]]}, {"site": "O1", "mean": -1.8, "tensor": [[-1.43, -0.03, -0.49], [-0.02, -0.98, 0.25], [0.13, 0.25, -2.99]]}, {"site": "O2", "mean": -1.71, "tensor": [[-2.55, -0.13, 0.56], [0.31, -1.17, -0.29], [1.03, -0.2, -1.4]]}, {"site": "O3", "mean": -1.89, "tensor": [[-1.62, 0.43, -0.13], [0.05, -2.66, 0.16], [-0.03, 0.52, -1.39]]}]}, "ground_state": {"method": "r²SCAN+U", "program": "dft", "energy_above_hull_meV_per_atom": 0, "magnetic_order": "antiferromagnetic"}, "run_times": {"this_property": ["HSE06 single point (66 atoms, 4 k-points, spin-polarised): 65 s on 16 vCPUs (AMD EPYC).", "HSE06 DFPT permittivity and Born charges with their ground state (66 atoms, 4 k-points, further k-points of its own for the field's response, spin-polarised): 10 min on 32 vCPUs (AMD EPYC).", "Together these used 5.8 vCPU-hours."]}}